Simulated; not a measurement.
{"formula": "Fe2TaTe3", "space_group": "P2_1/m", "property": "relaxed structure and formation energy", "method": {"name": "r²SCAN+rVV10", "program": "dft", "known_error": "On layered crystals in our tests, it missed measured formation enthalpies by 0.08 eV per atom and volumes by 1.9% on average. Its competing phases and elements may have used any of our builds. Put on one zero, their energies agreed within 0.13 meV per atom in nine of ten, but about one magnetic run in fifty ended in another state."}, "notes": ["The values with spin–orbit coupling rest on a further run, with no atom moved and the spins started along c. All the others leave it out.", "The hull is built from a list of measured and predicted phases of these elements, in the same method. Most of those were relaxed by a learned potential and then loosely by DFT, which in a few left the potential's cell as it was.", "In our tests the cohesive energies of 22 transition metals missed by 0.4 eV per atom on average, and a compound carries its elements' errors in proportion.", "The states at the Fermi level are averaged over about 0.1 eV.", "A label such as Fe1 counts that element's sites, in the structure's order.", "The formation energy is relative to ferromagnetic bcc Fe, bcc Ta and trigonal Te.", "Our list of phases has no other structure of this formula, so none was compared.", "r²SCAN+rVV10 can give a metal moments that are too large, or that the real one lacks, and can choose the wrong order.", "r²SCAN puts the magnetic metals Cr, Fe and Co too low in energy beside many of their compounds, so this crystal's energy above the hull may be too high."], "caution": "Some of these results are doubtful; see the notes after them.", "values": {"formation_energy_eV_per_atom": -0.234, "energy_above_hull_meV_per_atom": 21, "cohesive_energy_eV_per_atom": 4.52, "band_gap_eV": 0.0, "states_at_fermi_level_per_eV_per_atom": 0.2, "unenhanced_sommerfeld_coefficient_mJ_per_K2_per_mol_of_atoms": 0.48, "density_g_per_cm3": 7.83, "volume_Å3_per_atom": 23.86, "magnetic_order": "ferrimagnetic", "kind_of_order_is_decided_in_this_method": false, "net_moment_μB_per_formula_unit": 4.75, "formation_energy_with_spin_orbit_eV_per_atom": -0.228, "band_gap_with_spin_orbit_eV": 0.0, "states_at_fermi_level_with_spin_orbit_per_eV_per_atom": 0.21, "dimensions_of_bonding": 2, "is_polar": false, "nearest_neighbours_Å": {"Fe–Fe": 2.37, "Fe–Te": 2.63, "Ta–Te": 2.74}, "neighbours": {"Fe1": "2 Fe at 2.37 Å (102° apart), 4 Te (3 at 2.65 and 1 at 2.75 Å) and 3 Ta (1 at 2.75 and 2 at 2.88 Å)", "Fe2": "4 Te (1 at 2.63 and 3 at 2.64 Å), 2 Fe at 2.66 Å and 2 Ta at 2.82 Å", "Ta": "5 Te (1 at 2.74, 2 at 2.80 and 2 at 2.88 Å) and 5 Fe (1 at 2.75, 2 at 2.82 and 2 at 2.88 Å)", "Te1": "3 Fe at 2.64 Å and 1 Ta at 2.74 Å", "Te2": "3 Fe (2 at 2.65 and 1 at 2.75 Å) and 2 Ta at 2.88 Å", "Te3": "2 Fe at 2.63 and 2.65 Å and 2 Ta at 2.80 Å"}, "shortest_distances_of_other_pairs_Å": {"Ta–Ta": 3.68}, "lowest_mixture_of_other_formulas": [{"formula": "FeTaTe3", "space_group": "P2_1/m", "share_of_atoms": 0.833, "formation_energy_eV_per_atom": -0.307}, {"formula": "Fe", "share_of_atoms": 0.167}], "energy_above_that_mixture_meV_per_atom": 21}, "structure": {"cell": {"a": 7.887, "b": 3.675, "c": 10.382, "beta": 107.93}, "sites": [["Fe", "2e", 0.0353, 0.25, 0.4408], ["Fe", "2e", 0.5908, 0.25, 0.0869], ["Ta", "2e", 0.2351, 0.25, 0.7098], ["Te", "2e", 0.5962, 0.25, 0.834], ["Te", "2e", 0.7116, 0.25, 0.4883], ["Te", "2e", 0.9409, 0.25, 0.173]], "relaxed_in": "r²SCAN+rVV10", "before_relaxation": {"source": "a calculated one from the Alexandria database", "space_group": "P2_1/m", "cell": {"a": 7.807, "b": 3.855, "c": 10.278, "beta": 111.17}, "sites": [["Fe", "2e", 0.0243, 0.25, 0.4258], ["Fe", "2e", 0.5879, 0.25, 0.083], ["Ta", "2e", 0.1858, 0.25, 0.7049], ["Te", "2e", 0.5669, 0.25, 0.8211], ["Te", "2e", 0.7494, 0.25, 0.5039], ["Te", "2e", 0.9484, 0.25, 0.158]]}}, "notes_on_the_results": {"notes": ["DFT reaches this structure both by itself and after a learned potential has taken the relaxation's first steps. No distortion of lower symmetry was looked for, except any that an order of spins or orbitals brings, so the crystal may be unstable against one.", "Through its 4 Te, Fe1 shares edges with 2 Fe and 3 Ta, and corners with 3 Fe (Fe–Te–Fe 88 to 106°) and 2 Ta. Through its 4 Te, Fe2 shares edges with 2 Fe and 2 Ta, and corners with 3 Fe (Fe–Te–Fe 88 to 106°) and 1 Ta. Through its 5 Te, Ta shares edges with 5 Fe and 2 Ta, and corners with 3 Fe.", "The strongest bonds, judged by their lengths, form layers, and the shortest contact between those is Te–Te at 3.88 Å.", "The magnetic order is undecided, since the lowest states are too close to rank with confidence.", "Its electrons could fill whole bands, but these overlap the next by at least 0.71 eV."]}, "run_times": {"relaxation_and_ground_state": ["The learned potential PET-OMat, first guess at the structure, which DFT may not use (12 atoms): 11 s on 4 vCPUs (Intel Xeon).", "r²SCAN+rVV10 single point, 2 runs (12 atoms, spin-polarised): 1.7 min (40 k-points) and 1.7 min (36 k-points) on 4 vCPUs (Intel Xeon).", "r²SCAN+rVV10 single point (12 atoms, 120 k-points, spin-polarised, light settings): 41 s on 16 vCPUs (Intel Xeon).", "r²SCAN+rVV10 relaxation, 11 runs (spin-polarised): from 38 s (12 atoms, 120 k-points, 2 steps) to 3.2 min (24 atoms, 80 k-points, 11 steps) on 16 vCPUs (Intel Xeon), summing to 18 min.", "r²SCAN+rVV10 single point, 32 runs (light settings): from 7 s (12 atoms, 120 k-points) to 55 s (24 atoms, 60 k-points, spin-polarised) on 16 vCPUs (Intel Xeon), summing to 14 min.", "r²SCAN+rVV10 single point with band energies (12 atoms, 336 k-points, bands at 251 k-points, spin-polarised): 2.1 min on 16 vCPUs (Intel Xeon).", "r²SCAN+rVV10 single point with density of states (12 atoms, 70 k-points, 560-point k-mesh for the density of states, spin-polarised): 49 s on 16 vCPUs (Intel Xeon).", "r²SCAN+rVV10+SOC single point with density of states (12 atoms, 70 k-points, 560-point k-mesh for the density of states): 2.5 min on 16 vCPUs (Intel Xeon).", "Together these used 10 vCPU-hours."]}}